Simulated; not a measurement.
{"formula": "SrAg6F8", "space_group": "R-3", "property": "effective masses", "method": {"name": "r²SCAN without spin–orbit coupling or phonons, as the bare bands' conductivity masses, averaged over each edge's carriers at 300 K", "program": "The DFT code and BoltzTraP2 26.3.1"}, "notes": ["A carrier's mass is the harmonic mean over directions.", "The distance to the next band is the least at one k-point, among the states within 0.1 eV of the edge.", "Coordinates of k are in the reciprocal axes of the conventional cell.", "The remaining notes are on the crystal's structure and ground state.", "r²SCAN puts Cu's and Ag's filled d levels too high, so such a compound's gap is typically 1 to 2 eV too narrow, and can close."], "caution": "Some of these results are doubtful; see the notes after them.", "values": {"electron_mass_mₑ": 0.63, "electron_density_of_states_mass_mₑ": 0.62, "effective_density_of_conduction_states_at_300_K_per_cm3": 1.2e+19, "conduction_bottom_at": "Γ", "distance_to_the_next_conduction_band_eV": 3.38, "hole_mass_mₑ": 25, "hole_masses_by_direction_mₑ": {"in the ab plane": 20, "along c": 47}, "hole_density_of_states_mass_mₑ": 27, "effective_density_of_valence_states_at_300_K_per_cm3": 3.5e+21, "valence_top_at": "near k = (0.24, 0.64, 0.23)", "distance_to_the_next_valence_band_eV": 0.0}, "structure": {"cell": {"a": 9.522, "c": 8.954}, "sites": [["Ag", "18f", 0.0041, 0.2192, 0.3805], ["Sr", "3a", 0, 0, 0], ["F", "6c", 0, 0, 0.2815], ["F", "18f", 0.0446, 0.7811, 0.101]], "relaxed_in": "r²SCAN", "starting_structure": "a calculated one from the Alexandria database"}, "ground_state": {"method": "r²SCAN", "program": "dft", "energy_above_hull_meV_per_atom": 58, "magnetic_order": "none"}, "notes_on_the_results": {"notes": ["The gap of these bands, 1.19 eV, is well under HSE06's with spin–orbit coupling, 2.40, so their edges may be other states than the real ones, or have other shapes."], "on_the_method": {"known_error": "We have no test on bands as narrow as its holes', whose masses depend strongly on the functional, and whose real carriers often hop as small polarons."}}, "run_times": {"this_property": ["r²SCAN single point with band energies, 2 runs (15 atoms, 54 k-points): 7 s (bands at 1 k-point) and 21 s (bands at 46 k-points) on 4 vCPUs (AMD EPYC).", "r²SCAN single point with band energies, 4 runs (15 atoms, 54 k-points): from 16 s to 23 s (both of those: bands at 320 k-points) on 16 vCPUs (AMD EPYC), summing to 78 s.", "BoltzTraP2, band interpolation and Boltzmann transport (15 atoms, 9 bands, 472 irreducible k-points): 11 s on 4 vCPUs (AMD EPYC).", "Together these used 23 vCPU-minutes."]}}